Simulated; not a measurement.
{"formula": "TaNi3Zn2", "space_group": "P4/mmm", "property": "orbital make-up of the electronic states", "method": {"name": "r²SCAN, with Löwdin's projections of the states", "program": "our DFT code", "known_error": "In our tests on 61 crystals, our DFT code and VASP agreed within 0.05 eV on a centre and 1 point on a share nine times in ten, but another choice of orbitals often changes a share by 10 to 60% of itself, and typically moves a centre by 0.1 eV, or by 0.3 for an early metal's d and 0.7 for a metal's p."}, "notes": ["Our DFT code projects the states on free atoms' orbitals, made orthogonal by Löwdin's method, and our own script averages over energy, so counts and shares are approximate.", "A shell's centre is the mean energy of the middle 80% of its filled states, over all its element's atoms, and its marks are the means around their 10% and 90% points. Its count includes its share of the bonds, so a formally empty shell has one too.", "In our tests against measurement (in arXiv:1505.05245 and arXiv:2007.11150), r²SCAN put the d states of Zn and Cd 1.6 to 3.2 eV too high.", "Energies are from the Fermi level, and states are counted down to −12 eV, or −17 for Ta 5d and Zn 3d. A shell may have gaps between its marks, so its centre is a mean and needn't be a level. Weight in a distant band can pull a mark far out, and the centre too.", "Densities of states are of both spins, and are converged to about 5%, except beside narrow peaks and in dips. Those at the Fermi level are averaged over about 0.1 eV, so beside a steep edge they take in its tail.", "The rest of the states lies in shells that aren't named, such as most elements' outer s, or in no orbital, as between the atoms. Most metals' empty p shells aren't projected on, so their neighbours' counts and shares take in part of that weight.", "These states are calculated without spin–orbit coupling, which would split Ta 5d."], "structure": {"cell": {"a": 2.758, "c": 9.768}, "sites": [["Ta", "1a", 0, 0, 0], ["Ni", "1d", 0.5, 0.5, 0.5], ["Ni", "2h", 0.5, 0.5, 0.1873], ["Zn", "2g", 0, 0, 0.3439]], "relaxed_in": "r²SCAN", "starting_structure": "a calculated one from the Alexandria database"}, "values": {"filled_shells": {"Ta 5d": {"electrons_per_atom": 4.2, "centre_eV": -2.72, "lower_mark_eV": -4.9, "upper_mark_eV": -0.5}, "Ni 3d": {"electrons_per_atom": 9.0, "centre_eV": -2.09, "lower_mark_eV": -3.7, "upper_mark_eV": -1.1}, "Zn 3d": {"electrons_per_atom": 10.0, "centre_eV": -7.5, "lower_mark_eV": -7.9, "upper_mark_eV": -6.8}}, "states_at_the_fermi_level_per_eV_per_atom": 0.51, "mean_states_per_eV_per_atom_in_ranges_from_the_fermi_level": {"−1.5 to 0 eV": 1.01, "−0.3 to 0 eV": 0.45, "0 to 0.3 eV": 0.6, "0 to 1.5 eV": 0.49}, "shares_at_the_fermi_level_percent": {"Ni 3d": 52, "Ta 5d": 26, "Zn 3d": 1, "the rest": 21}, "states_at_the_fermi_level_per_eV_per_atom_of_its_element": {"Ta 5d": 0.8, "Ni 3d": 0.53, "Zn 3d": 0.008}}, "ground_state": {"method": "r²SCAN", "program": "our DFT code", "energy_above_hull_meV_per_atom": 42, "magnetic_order": "none"}, "notes_on_the_results": {"notes": ["Within 1.5 eV of the Fermi level the density of states, per eV and atom and averaged over about 0.1 eV, is highest (2.59) at −1.35 eV. It stays above half of that from −2.88 to −1.18 eV, which reaches beyond those 1.5 eV. Within 1.5 eV of the Fermi level it is lowest (0.34) at +1.00 eV."]}, "run_times": {"this_property": ["Our DFT code, r²SCAN single point with density of states (6 atoms, 676 k-points, 4,032-point k-mesh for the density of states): 37 s on 4 vCPUs (AMD EPYC)."]}}